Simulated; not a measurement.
{"fragment": "CH3F", "formula": "CH3F", "face": "RuAl(110)", "about": "Part of a network of reactions for the thermal atomic layer deposition of RuAl on itself. The slab was cut from the crystal at rev-vdW-DF2's lattice (a = 2.993 Å), and is 6.3 Å thick, with its lowest 50% of atoms held and Al and Ru outermost. In rev-vdW-DF2 its surface energy is 42% above that of the lowest face that was tried, (100), at chemical potentials midway between those of the film's equilibria with its two neighbouring solids. In rev-vdW-DF2's tests of this slab with Cl, CO and an adatom, a finer k-mesh than the energies' moved an energy of adsorption by up to 0.007 eV (0.4%), a wider cell (where the site was the same) by 0.01 eV (0.6%), and more held layers by 0.05 eV (2.7%), where the percentages are of those energies' mean size. The clean slab has no moment in rev-vdW-DF2, but r²SCAN+rVV10 has a magnetic state that is 1 meV an atom lower, which isn't used.", "method": "Plane-wave PAW DFT. rev-vdW-DF2 made the structures and vibrations, from starts that learned potentials proposed, and r²SCAN+rVV10, optB88-vdW and RPBE are single points on those structures. optB88-vdW is close kin to rev-vdW-DF2, so their agreement shows little, and RPBE has no dispersion, so it binds large fragments too weakly. A star marks what is adsorbed. Each fragment is alone in its cell on a clean face, where a film that grows is crowded and rough. Energies are electronic, with no zero-point energy unless they say so. The slab is Al32Ru32, with its lowest 32 atoms held, in a cell of 1.01 nm² by 25 Å, with a dipole correction. Its k-mesh is 2×2 shifted for structures and 3×3 for energies, which are extrapolated from a Gaussian smearing of 0.2 eV. Each energy had a search for lower electronic states. rev-vdW-DF2's also tested for a magnet, and the other methods have spin only where it found one. Free molecules and solids were relaxed in rev-vdW-DF2 too, in cells and meshes of their own, and each method has one cutoff for them and the slab. Atoms count as bonded within 1.22 times the sum of their covalent radii plus 0.1 Å, and hollows of different stacking aren't told apart. Wavenumbers are with the slab held still, so by the reduced mass the stretch of a bond to one of its atoms is too low, by up to about half where that atom is much the lighter.", "search": "The learned potential PET-MAD relaxed 40 starts, which were made by docking it at random sites. It then tried 16 changes to the lowest. Another learned potential relaxed 96 more starts. DFT relaxed 5 of the proposed structures.", "known_errors": ["Against 9 binding energies of H, O and small molecules on Ru, Rh and Ir, derived from measurements, the mean absolute error was 0.33 eV (29% of the mean size) in rev-vdW-DF2, 0.49 (43%) in r²SCAN+rVV10, 0.33 (29%) in optB88-vdW and 0.29 (25%) in RPBE. In rev-vdW-DF2, all of them were too strong. RPBE's error is mostly that of NH₃ and two alkanes, which it binds too weakly or not at all. In rev-vdW-DF2, 7 differences between them of over 0.2 eV (0.61 on average) were 25% off, and 100% had the right sign. So rev-vdW-DF2 missed our pass mark (0.2 eV and 25%, with differences under 50% off and 85% right in sign). Trends between faces are barely tested. No measured case had a halogen, a precursor or a large ligand, or was on Mo or a compound.", "A random 75 early fragments were searched again, about three times as hard and from another seed. In rev-vdW-DF2 that found a state over 0.1 eV lower (3% of a mean formation energy) in 6 of them, by at most 0.8 eV. The larger ones among them had had about 50 to 65 starts on PET-MAD, where later ones have 112."], "adsorption_energy_eV": {"reaction": "CH3F(g) → CH3F*", "rev-vdW-DF2": -0.27, "r²SCAN+rVV10": -0.38, "optB88-vdW": -0.32, "RPBE": 0.1, "range": "0.48 eV, 179% of their mean size (0.11 eV without RPBE)", "signs": "differ, but only by RPBE's"}, "formation_energy_eV": {"reaction": "CH4(g) + HF(g) → CH3F* + H2(g)", "rev-vdW-DF2": 0.84, "r²SCAN+rVV10": 0.82, "optB88-vdW": 0.76, "RPBE": 1.31, "range": "0.55 eV, 59% of their mean size (0.08 eV without RPBE)", "signs": "agree"}, "desorption": {"about": "Whole, by detailed balance with an ideal gas, assuming that every collision sticks with no barrier, on 15 sites a nm². It may react sooner. The adsorbate's atoms vibrate harmonically on a rigid slab, with imaginary modes and those under 50 cm⁻¹ raised to that, which understates the entropy of what is loosely bound.", "°C": [200, 300, 400], "rev-vdW-DF2_zero_point_change_on_adsorbing_eV": 0.02, "free_energy_of_adsorption_at_10_Pa_eV": {"rev-vdW-DF2": [0.75, 0.95, 1.14], "r²SCAN+rVV10": [0.64, 0.84, 1.03], "optB88-vdW": [0.71, 0.9, 1.1]}, "log10_rate_constant_per_s": {"rev-vdW-DF2": [12.1, 12.4, 12.6], "r²SCAN+rVV10": [10.9, 11.5, 11.8], "optB88-vdW": [11.7, 12.0, 12.3], "range": [1.2, 0.9, 0.8]}, "unbound_at_this_structure_or_too_weakly_bound_for_a_rate_in": ["RPBE"]}, "in_rev-vdW-DF2": {"bonded": "no bond to the slab", "bonds_to_the_slab_Å": "none, and the nearest contact is 2.55 Å", "own_bonds_Å": {"C1–H2": 1.1, "C1–H3": 1.1, "C1–H4": 1.1, "C1–F5": 1.42}, "bader_charge_e": -0.04, "bader_charges_e": {"C1": 0.51, "H2": 0.04, "H3": 0.04, "H4": 0.04, "F5": -0.66}, "work_function_eV": {"clean": 4.91, "with_it": 4.34}, "largest_move_of_a_slab_atom_Å": 0.06, "wavenumbers_cm-1": "41 53 59 99 106 157 945 1139 1143 1410 1425 1429 2933 3021 3050", "poses_and_their_eV_above_it_on_the_structures_mesh": [["no bond to the slab", 0.0], ["no bond to the slab", 0.05]], "structure_Å": "C1 0.00 0.00 3.33; H2 0.94 -0.57 3.35; H3 -0.41 0.12 4.34; H4 0.15 0.97 2.85; F5 -0.95 -0.73 2.57"}, "run_times": ["a search for a fragment's poses with the learned potential PET-MAD (69 atoms): 170 s on 16 vCPUs (Intel Xeon).", "relaxations with a learned potential, and not DFT (69 atoms): 4 s on one shared H100.", "rev-vdW-DF2 relaxation of a slab, 6 runs (64 to 69 atoms): 22 to 321 s each on 16 vCPUs (AMD EPYC, Intel Xeon).", "rev-vdW-DF2 single point on a slab, with a search for lower electronic states, 3 runs (64 to 69 atoms): 15 to 1,319 s each on 16 vCPUs (AMD EPYC, Intel Xeon).", "r²SCAN+rVV10 single point on a slab, with a search for lower electronic states, 2 runs (64 to 69 atoms): 202 to 285 s each on 16 vCPUs (Intel Xeon).", "optB88-vdW single point on a slab, with a search for lower electronic states, 2 runs (64 to 69 atoms): 29 to 40 s each on 16 vCPUs (AMD EPYC).", "RPBE single point on a slab, with a search for lower electronic states, 2 runs (64 to 69 atoms): 24 to 60 s each on 16 vCPUs (AMD EPYC, Intel Xeon).", "rev-vdW-DF2 force constants of an adsorbate by finite differences in the DFT code (69 atoms): 566 s on 16 vCPUs (AMD EPYC)."]}